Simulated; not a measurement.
{"series": "Guests on O's site in BaTiO3 (P4mm)", "what_changes": "the guest", "about": "These values are gathered from the members' own records, and the series may have further members that aren't given here. A pair of members is compared in the methods that have both. The methods disagree on it if two put it in opposite orders, each by more than any stated margin, and it's otherwise too close to tell if one is within that margin. Signs are counted likewise. A percentage is null where the mean size is within the margin. Agreement between methods doesn't show that they're right.", "quantities": [{"quantity": "the donor level, at which it stops being positive, in eV below the conduction-band bottom", "methods_and_checks": ["Each member is one guest atom in a supercell at one k-point, corrected for the cell's size, and usually by a larger cell in r²SCAN, which in narrow gaps has four. With VASP its structures were searched for in PBEsol and relaxed in r²SCAN, with rVV10 where that is named. The hybrids HSE06 and DD-RSH-CAM, in our DFT code, start mainly from those and from each other's, and r²SCAN's levels are set against HSE06's band edges, so the three aren't independent. Spin–orbit coupling is left out. Where an element has several sites, members may be on different ones. A value that isn't settled is left out, and the members' own records have further doubts. On 104 measured levels r²SCAN was 14% of the gap off on average, which passed our mark. It missed on 3d metals on a site and in Ge. On 105 measured levels HSE06 was 13% of the gap off on average, which passed our mark. It missed on 3d metals on a site, on interstitials and in Ge. On 98 measured levels DD-RSH-CAM was 16% of the gap off on average, which passed our mark. It missed on 3d metals on a site, on interstitials, in Ge, on single acceptors, on interstitial hydrogen and on 3d metals. The tests of the method as it's run here weren't blind: the calculation, and our rules for which values count, were refined after results on those cases had been seen, though nothing was fitted to them. In earlier blind tests against measurement, all three passed our mark on hydrogen and missed it on single donors, and r²SCAN passed it on 3d metals and missed it on single acceptors. A level in the gap is never negative, so the tally of signs says nothing here."]}, {"quantity": "the acceptor level, at which it turns negative, in eV above the valence-band top", "methods_and_checks": ["Each member is one guest atom in a supercell at one k-point, corrected for the cell's size, and usually by a larger cell in r²SCAN, which in narrow gaps has four. With VASP its structures were searched for in PBEsol and relaxed in r²SCAN, with rVV10 where that is named. The hybrids HSE06 and DD-RSH-CAM, in our DFT code, start mainly from those and from each other's, and r²SCAN's levels are set against HSE06's band edges, so the three aren't independent. Spin–orbit coupling is left out. Where an element has several sites, members may be on different ones. A value that isn't settled is left out, and the members' own records have further doubts. On 104 measured levels r²SCAN was 14% of the gap off on average, which passed our mark. It missed on 3d metals on a site and in Ge. On 105 measured levels HSE06 was 13% of the gap off on average, which passed our mark. It missed on 3d metals on a site, on interstitials and in Ge. On 98 measured levels DD-RSH-CAM was 16% of the gap off on average, which passed our mark. It missed on 3d metals on a site, on interstitials, in Ge, on single acceptors, on interstitial hydrogen and on 3d metals. The tests of the method as it's run here weren't blind: the calculation, and our rules for which values count, were refined after results on those cases had been seen, though nothing was fitted to them. In earlier blind tests against measurement, all three passed our mark on hydrogen and missed it on single donors, and r²SCAN passed it on 3d metals and missed it on single acceptors. A level in the gap is never negative, so the tally of signs says nothing here."], "members": [{"member": "H", "note": "None is counted, though there may be one, in each method. The host is probably unstable at 0 K."}, {"member": "B", "note": "It is (+3/−2) in DD-RSH-CAM. It isn't settled in r²SCAN and HSE06. The host is probably unstable at 0 K. It has no larger supercell.", "DD-RSH-CAM": 3.98}, {"member": "C", "note": "It is (+4/−2) in HSE06 and DD-RSH-CAM. The host is probably unstable at 0 K.", "r²SCAN": 2.45, "HSE06": 2.59, "DD-RSH-CAM": 3.17}, {"member": "N", "note": "It is (+2/−1) in HSE06 and DD-RSH-CAM. The host is probably unstable at 0 K.", "r²SCAN": 1.48, "HSE06": 1.57, "DD-RSH-CAM": 2.17}, {"member": "F", "note": "None is counted, though there may be one, in each method. The host is probably unstable at 0 K."}, {"member": "Si", "note": "None is counted, though there may be one, in r²SCAN. It isn't settled in HSE06 and DD-RSH-CAM. The host is probably unstable at 0 K."}, {"member": "S", "note": "None was found in r²SCAN. It isn't settled in HSE06 and DD-RSH-CAM. The host is probably unstable at 0 K."}, {"member": "Cl", "note": "None is counted, though there may be one, in each method. The host is probably unstable at 0 K."}, {"member": "As", "note": "It is (+1/−1) in HSE06. It isn't settled in DD-RSH-CAM. The host is probably unstable at 0 K.", "r²SCAN": 2.36, "HSE06": 2.48}, {"member": "Se", "note": "None is counted, though there may be one, in each method. The host is probably unstable at 0 K."}, {"member": "Br", "note": "None is counted, though there may be one, in each method. The host is probably unstable at 0 K."}], "agreement": {"margin": 0.05, "all methods": {"on_each_member's_sign": {"agree": 3, "disagree": 0}, "on_each_pair's_order": {"agree": 3, "disagree": 0}}, "r²SCAN against DD-RSH-CAM": {"on_each_member's_sign": {"agree": 2, "disagree": 0}, "on_each_pair's_order": {"agree": 1, "disagree": 0}, "mean_difference": -0.705, "mean_absolute_difference_as_percent_of_the_mean_size": 26.4, "mean_absolute_difference_in_changes_between_members_as_percent_of_their_mean_size": 3.0}, "HSE06 against DD-RSH-CAM": {"on_each_member's_sign": {"agree": 2, "disagree": 0}, "on_each_pair's_order": {"agree": 1, "disagree": 0}, "mean_difference": -0.59, "mean_absolute_difference_as_percent_of_the_mean_size": 22.1, "mean_absolute_difference_in_changes_between_members_as_percent_of_their_mean_size": 2.0}}}, {"quantity": "formation energy from the elements at 0 K, with the Fermi level in mid-gap, in eV", "methods_and_checks": ["The guest comes from its element at 0 K, and any atom that it replaces returns to its own, so no compound limits their chemical potentials. The Fermi level is in the middle of HSE06's gap, and each method has its own lowest charge there. The elements have r²SCAN's structures and magnetic orders in each method, but for weak moments and moves worth under 0.05 eV, and any change that r²SCAN found in a larger supercell is added in each. Unless it's noted otherwise, the r²SCAN and rev-vdW-DF2 values are VASP's, shifted by our DFT code's difference from it on single points in r²SCAN. The HSE06 value comes from the same code and supercells as its levels, with no dispersion forces. The rev-vdW-DF2 value comes from single points in VASP on r²SCAN's structures and spins, at each charge within 0.5 eV of the lowest in r²SCAN. HSE06's and rev-vdW-DF2's formation energies haven't been checked against measurements."], "members": [{"member": "H", "note": "The host is probably unstable at 0 K.", "r²SCAN": 2.93, "HSE06": 2.65, "rev-vdW-DF2": 3.0}, {"member": "C", "note": "The shift of VASP's values is 0.86 eV downwards. The host is probably unstable at 0 K.", "r²SCAN": 3.41, "HSE06": 2.69, "rev-vdW-DF2": 3.74}, {"member": "N", "note": "The host is probably unstable at 0 K.", "r²SCAN": 5.0, "HSE06": 4.93, "rev-vdW-DF2": 4.82}, {"member": "F", "note": "The host is probably unstable at 0 K.", "r²SCAN": -2.15, "HSE06": -2.14, "rev-vdW-DF2": -1.86}, {"member": "Si", "note": "The shift of VASP's values is 0.88 eV downwards. The host is probably unstable at 0 K.", "r²SCAN": 1.49, "HSE06": 0.79, "rev-vdW-DF2": 2.08}, {"member": "S", "note": "The shift of VASP's values is 0.21 eV downwards. The host is probably unstable at 0 K.", "r²SCAN": 4.3, "rev-vdW-DF2": 4.22}, {"member": "Cl", "note": "The shift of VASP's values is 0.23 eV downwards. The host is probably unstable at 0 K.", "r²SCAN": 1.92, "HSE06": 1.79, "rev-vdW-DF2": 1.92}, {"member": "As", "note": "The shift of VASP's values is 0.47 eV downwards. The host is probably unstable at 0 K.", "r²SCAN": 6.38, "HSE06": 5.94, "rev-vdW-DF2": 6.4}, {"member": "Se", "note": "The shift of VASP's values is 0.24 eV downwards. The host is probably unstable at 0 K.", "r²SCAN": 5.77, "HSE06": 5.36, "rev-vdW-DF2": 5.72}, {"member": "Br", "note": "The shift of VASP's values is 0.26 eV downwards. The host is probably unstable at 0 K.", "r²SCAN": 3.92, "HSE06": 3.59, "rev-vdW-DF2": 3.96}], "agreement": {"margin": 0.1, "all methods": {"on_each_member's_sign": {"agree": 10, "disagree": 0}, "on_each_pair's_order": {"agree": 43, "disagree": 1, "too_close_to_tell": 1}}, "rev-vdW-DF2 against r²SCAN": {"on_each_member's_sign": {"agree": 10, "disagree": 0}, "on_each_pair's_order": {"agree": 44, "disagree": 1}, "mean_difference": 0.103, "mean_absolute_difference_as_percent_of_the_mean_size": 4.4, "mean_absolute_difference_in_changes_between_members_as_percent_of_their_mean_size": 9.3}, "HSE06 against r²SCAN": {"on_each_member's_sign": {"agree": 9, "disagree": 0}, "on_each_pair's_order": {"agree": 35, "disagree": 0, "too_close_to_tell": 1}, "mean_difference": -0.341, "mean_absolute_difference_as_percent_of_the_mean_size": 9.4, "mean_absolute_difference_in_changes_between_members_as_percent_of_their_mean_size": 10.3}}}, {"quantity": "its charge with the Fermi level in mid-gap", "methods_and_checks": ["Each member is one guest atom in a supercell at one k-point, corrected for the cell's size, and usually by a larger cell in r²SCAN, which in narrow gaps has four. With VASP its structures were searched for in PBEsol and relaxed in r²SCAN, with rVV10 where that is named. The hybrids HSE06 and DD-RSH-CAM, in our DFT code, start mainly from those and from each other's, and r²SCAN's levels are set against HSE06's band edges, so the three aren't independent. Spin–orbit coupling is left out. Where an element has several sites, members may be on different ones. A value that isn't settled is left out, and the members' own records have further doubts. On 104 measured levels r²SCAN was 14% of the gap off on average, which passed our mark. It missed on 3d metals on a site and in Ge. On 105 measured levels HSE06 was 13% of the gap off on average, which passed our mark. It missed on 3d metals on a site, on interstitials and in Ge. On 98 measured levels DD-RSH-CAM was 16% of the gap off on average, which passed our mark. It missed on 3d metals on a site, on interstitials, in Ge, on single acceptors, on interstitial hydrogen and on 3d metals. The tests of the method as it's run here weren't blind: the calculation, and our rules for which values count, were refined after results on those cases had been seen, though nothing was fitted to them. In earlier blind tests against measurement, all three passed our mark on hydrogen and missed it on single donors, and r²SCAN passed it on 3d metals and missed it on single acceptors. In the tallies, a charge of 0 or two equal charges count as too close to tell."], "members": [{"member": "H", "note": "The host is probably unstable at 0 K.", "r²SCAN": 1.0, "HSE06": 1.0, "DD-RSH-CAM": 1.0}, {"member": "C", "note": "The host is probably unstable at 0 K.", "r²SCAN": 6.0, "HSE06": 6.0, "DD-RSH-CAM": 6.0}, {"member": "N", "note": "The host is probably unstable at 0 K.", "r²SCAN": -1.0, "HSE06": -1.0, "DD-RSH-CAM": 2.0}, {"member": "F", "note": "The host is probably unstable at 0 K.", "r²SCAN": 1.0, "HSE06": 1.0, "DD-RSH-CAM": 1.0}, {"member": "Si", "note": "The host is probably unstable at 0 K.", "r²SCAN": 6.0, "HSE06": 6.0, "DD-RSH-CAM": 6.0}, {"member": "S", "note": "The host is probably unstable at 0 K.", "r²SCAN": 0.0}, {"member": "Cl", "note": "The host is probably unstable at 0 K.", "r²SCAN": 1.0, "HSE06": 1.0, "DD-RSH-CAM": 1.0}, {"member": "As", "note": "The host is probably unstable at 0 K.", "r²SCAN": 3.0, "HSE06": 3.0}, {"member": "Se", "note": "The host is probably unstable at 0 K.", "r²SCAN": 0.0, "HSE06": 0.0, "DD-RSH-CAM": 0.0}, {"member": "Br", "note": "The host is probably unstable at 0 K.", "r²SCAN": 1.0, "HSE06": 1.0, "DD-RSH-CAM": 1.0}], "agreement": {"all methods": {"on_each_member's_sign": {"agree": 7, "disagree": 1, "too_close_to_tell": 1}, "on_each_pair's_order": {"agree": 24, "disagree": 5, "too_close_to_tell": 7}}, "HSE06 against r²SCAN": {"on_each_member's_sign": {"agree": 8, "disagree": 0, "too_close_to_tell": 1}, "on_each_pair's_order": {"agree": 29, "disagree": 0, "too_close_to_tell": 7}, "mean_difference": 0.0, "mean_absolute_difference_as_percent_of_the_mean_size": 0.0, "mean_absolute_difference_in_changes_between_members_as_percent_of_their_mean_size": 0.0}, "DD-RSH-CAM against r²SCAN": {"on_each_member's_sign": {"agree": 6, "disagree": 1, "too_close_to_tell": 1}, "on_each_pair's_order": {"agree": 16, "disagree": 5, "too_close_to_tell": 7}, "mean_difference": 0.375, "mean_absolute_difference_as_percent_of_the_mean_size": 17.6, "mean_absolute_difference_in_changes_between_members_as_percent_of_their_mean_size": 26.6}}}, {"quantity": "the distance from the guest to its nearest atom at that charge, in Å", "methods_and_checks": ["It is VASP's, in the first supercell, after a search in PBEsol, and wasn't checked against measurement. Each functional relaxes from the last one's structure, and stops once it's predicted to gain under 8 meV more (16 in r²SCAN, after its first step), so distances may be a few hundredths of an Å off its own minimum, or still the last one's."], "members": [{"member": "H", "note": "The host is probably unstable at 0 K.", "r²SCAN": 2.12}, {"member": "C", "note": "The host is probably unstable at 0 K."}, {"member": "N", "note": "The host is probably unstable at 0 K.", "r²SCAN": 1.88}, {"member": "F", "note": "The host is probably unstable at 0 K.", "r²SCAN": 2.24}, {"member": "Si", "note": "The host is probably unstable at 0 K."}, {"member": "S", "note": "The host is probably unstable at 0 K.", "r²SCAN": 2.29}, {"member": "Cl", "note": "The host is probably unstable at 0 K.", "r²SCAN": 2.37}, {"member": "As", "note": "The host is probably unstable at 0 K."}, {"member": "Se", "note": "The host is probably unstable at 0 K.", "r²SCAN": 2.35}, {"member": "Br", "note": "The host is probably unstable at 0 K.", "r²SCAN": 2.42}]}]}